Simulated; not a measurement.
{"formula": "Ba4SrSn3O12", "space_group": "Im-3m", "property": "magnetic moments under pressure", "method": {"name": "r²SCAN, from cells of slightly less and more volume with the shape and atoms relaxed, at 0 K", "program": "dft", "known_error": "In our tests of r²SCAN on three strongly magnetic metals, the net moment's fall with pressure was within 12% of the measured one in two of them, but three times too small in YFe₂, and in 29 crystals whose d ln m/d ln V was 1 or more, another meta-GGA found no magnetic order in half, and typically differed by a factor of two in the rest."}, "notes": ["The values leave out spin–orbit coupling.", "The remaining notes are on the crystal's structure and ground state.", "r²SCAN can give a metal moments that are too large, or that the real one lacks, and can choose the wrong order."], "caution": "The crystal's structure or ground state is in some doubt; see the notes after the results.", "values": {"log_moment_slope_with_log_volume": 0.25, "hydrostatic_bulk_modulus_GPa": 116}, "structure": {"cell": {"a": 8.549}, "sites": [["Ba", "8c", 0.25, 0.25, 0.25], ["Sr", "2a", 0, 0, 0], ["Sn", "6b", 0, 0.5, 0.5], ["O", "12d", 0.25, 0, 0.5], ["O", "12e", 0.2718, 0, 0]], "relaxed_in": "r²SCAN", "starting_structure": "a calculated one from the Alexandria database"}, "ground_state": {"method": "r²SCAN", "program": "dft", "energy_above_hull_meV_per_atom": 126, "magnetic_order": "ferromagnetic", "kind_of_order_is_decided_in_this_method": false}, "notes_on_the_results": {"notes": ["With 2% less and more volume (steps of 0.02 in ln V), and the shape and atoms relaxed, in the same magnetic order, the pressure changes by +2.40 and −2.23 GPa, which is a bulk modulus of 116 GPa.", "The integral of the spin density's size, which is 0.12 μB per atom, changes by −0.49% when squeezed and by +0.52% when stretched, so d ln m/d ln V is 0.25. The net moment doesn't change.", "The remaining notes are on the crystal's structure and ground state.", "The magnetic order is undecided, since the lowest states are too close to rank with confidence.", "The ground state's Fermi level lies about 0.3 eV below a gap of about 3.6 eV, with 2 holes between them for every 20 atoms. The crystal's carriers and moments are those of holes in its anions' p bands. A functional without exact exchange spreads such holes too far, and so can a hybrid on the same symmetric structure. A real crystal would probably trap them, on single anions or in bonds between two, and not be a magnetic metal."]}, "run_times": {"this_property": ["r²SCAN relaxation in a fixed cell, 3 runs (20 atoms, 7×7×7 k-mesh, spin-polarised): from 13 s (1 step) to 30 s (3 steps) on 16 vCPUs (Intel Xeon), summing to 59 s."]}}